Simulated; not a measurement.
{"series": "Interstitials at interface 1, in a stack of amorphous ZrO₂ between TiN(001) electrodes with 5.2 more O per nm², by the element", "what_changes": "the element", "about": "These values are gathered from the members' own records, and the series may have further members that aren't given here. A pair of members is compared in the methods that have both. The methods disagree on it if two put it in opposite orders, each by more than any stated margin, and it's otherwise too close to tell if one is within that margin. Signs are counted likewise. A percentage is null where the mean size is within the margin. Agreement between methods doesn't show that they're right.", "quantities": [{"quantity": "the formation energy at the electrode's Fermi level, with atoms from their elements, in eV", "methods_and_checks": ["Plane-wave PAW DFT, with waves that fade out about a cutoff of 510 eV and end at 561, a shifted 2×2×1 k-mesh and 0.2 eV of Gaussian smearing, extrapolated to none. The meta-GGA r²SCAN relaxed all the atoms, and so did the screened hybrid HSE06 for a defect that was put over 3.5 Å into the oxide. The other values, with the meta-GGA LAK's and the GGA PBEsol's, are single points on r²SCAN's structures. Each functional's last run had a search for lower electronic states, and a free spin unless a note says otherwise. A hybrid gives the oxide the widest gap of these, and is the least suited to the metal. Against 10 measured barriers for electrons, in stacks with stoichiometric interfaces, HSE06 was 1.34 eV off on average (42% of their size), mostly too low. That failed our check, as it did no better between like cases than predicting no change. Against 8 measured barriers for electrons, in stacks with oxidised interfaces, HSE06 was 0.80 eV off on average (25% of their size), mostly too low. That failed our check, as it did no better between like cases than predicting no change. A defect's shift of the barrier had the measured sign in 9 of 9 cases in HSE06, as a median over sites, though 7 of those medians were under 0.1 eV. No formation energy or size of a shift was checked. The cell is neutral, so any charge on the defect comes from the electrodes, whose Fermi level sets it. Every value is for this cell's 8.6 × 10¹³ defects per cm², with no correction to a lone defect. Inside the oxide that density favours smaller charges, lowers a positive defect's levels and raises a negative one's. No value has vibrations or temperature."], "members": [{"member": "F, 2.4 Å from the electrode's outer plane at interface 1", "note": "It's only metastable here: a relaxation in which the atom left this region gave a lower formation energy, of about −2.22 eV in r²SCAN. In r²SCAN the bonding also changed over 5 Å from the defect (Zr140–O268), which is particular to this model, and the bands' shifts include that dipole. The barrier's shift is this form's, and not the defect's in general. In r²SCAN another form is as low, within 0.01 eV, and at this cell's density shifts it by −0.10 eV instead of +0.19.", "HSE06": -1.87, "LAK": -2.21, "r²SCAN": -2.12, "PBEsol": -1.89}, {"member": "H, 2.0 Å from the electrode's outer plane at interface 1", "note": "The defect's forces on r²SCAN's structure reach 0.7 eV/Å in PBEsol, so a relaxation of its own would lower that energy.", "HSE06": -0.02, "LAK": 0.2, "r²SCAN": 0.05, "PBEsol": -0.29}, {"member": "N, 0.9 Å from the electrode's outer plane at interface 1", "HSE06": 1.84, "LAK": 2.19, "r²SCAN": 1.92, "PBEsol": 1.61}, {"member": "O, 1.9 Å from the electrode's outer plane at interface 1", "HSE06": -1.13, "LAK": -0.98, "r²SCAN": -1.15, "PBEsol": -1.02}], "agreement": {"margin": 0.05, "all methods": {"on_each_member's_sign": {"agree": 3, "disagree": 1}, "on_each_pair's_order": {"agree": 6, "disagree": 0}}, "LAK against HSE06": {"on_each_member's_sign": {"agree": 3, "disagree": 0, "too_close_to_tell": 1}, "on_each_pair's_order": {"agree": 6, "disagree": 0}, "mean_difference": 0.095, "mean_absolute_difference_as_percent_of_the_mean_size": 21.8, "mean_absolute_difference_in_changes_between_members_as_percent_of_their_mean_size": 17.5}, "r²SCAN against HSE06": {"on_each_member's_sign": {"agree": 3, "disagree": 0, "too_close_to_tell": 1}, "on_each_pair's_order": {"agree": 6, "disagree": 0}, "mean_difference": -0.03, "mean_absolute_difference_as_percent_of_the_mean_size": 8.6, "mean_absolute_difference_in_changes_between_members_as_percent_of_their_mean_size": 8.8}, "PBEsol against HSE06": {"on_each_member's_sign": {"agree": 3, "disagree": 0, "too_close_to_tell": 1}, "on_each_pair's_order": {"agree": 6, "disagree": 0}, "mean_difference": -0.102, "mean_absolute_difference_as_percent_of_the_mean_size": 13.0, "mean_absolute_difference_in_changes_between_members_as_percent_of_their_mean_size": 11.0}}}, {"quantity": "the shift of the electron barrier at the nearer interface, in eV", "methods_and_checks": ["Plane-wave PAW DFT, with waves that fade out about a cutoff of 510 eV and end at 561, a shifted 2×2×1 k-mesh and 0.2 eV of Gaussian smearing, extrapolated to none. The meta-GGA r²SCAN relaxed all the atoms, and so did the screened hybrid HSE06 for a defect that was put over 3.5 Å into the oxide. The other values, with the meta-GGA LAK's and the GGA PBEsol's, are single points on r²SCAN's structures. Each functional's last run had a search for lower electronic states, and a free spin unless a note says otherwise. A hybrid gives the oxide the widest gap of these, and is the least suited to the metal. Against 10 measured barriers for electrons, in stacks with stoichiometric interfaces, HSE06 was 1.34 eV off on average (42% of their size), mostly too low. That failed our check, as it did no better between like cases than predicting no change. Against 8 measured barriers for electrons, in stacks with oxidised interfaces, HSE06 was 0.80 eV off on average (25% of their size), mostly too low. That failed our check, as it did no better between like cases than predicting no change. A defect's shift of the barrier had the measured sign in 9 of 9 cases in HSE06, as a median over sites, though 7 of those medians were under 0.1 eV. No formation energy or size of a shift was checked. The cell is neutral, so any charge on the defect comes from the electrodes, whose Fermi level sets it. Every value is for this cell's 8.6 × 10¹³ defects per cm², with no correction to a lone defect. Inside the oxide that density favours smaller charges, lowers a positive defect's levels and raises a negative one's. No value has vibrations or temperature."], "members": [{"member": "F, 2.4 Å from the electrode's outer plane at interface 1", "note": "It's only metastable here: a relaxation in which the atom left this region gave a lower formation energy, of about −2.22 eV in r²SCAN. In r²SCAN the bonding also changed over 5 Å from the defect (Zr140–O268), which is particular to this model, and the bands' shifts include that dipole. The barrier's shift is this form's, and not the defect's in general. In r²SCAN another form is as low, within 0.01 eV, and at this cell's density shifts it by −0.10 eV instead of +0.19.", "HSE06": 0.21, "LAK": 0.19, "r²SCAN": 0.19, "PBEsol": 0.18}, {"member": "H, 2.0 Å from the electrode's outer plane at interface 1", "note": "The defect's forces on r²SCAN's structure reach 0.7 eV/Å in PBEsol, so a relaxation of its own would lower that energy.", "HSE06": -0.12, "LAK": -0.11, "r²SCAN": -0.1, "PBEsol": -0.09}, {"member": "N, 0.9 Å from the electrode's outer plane at interface 1", "HSE06": -0.07, "LAK": -0.05, "r²SCAN": -0.06, "PBEsol": -0.05}, {"member": "O, 1.9 Å from the electrode's outer plane at interface 1", "HSE06": 0.06, "LAK": 0.08, "r²SCAN": 0.07, "PBEsol": 0.07}], "agreement": {"margin": 0.02, "all methods": {"on_each_member's_sign": {"agree": 4, "disagree": 0}, "on_each_pair's_order": {"agree": 6, "disagree": 0}}, "LAK against HSE06": {"on_each_member's_sign": {"agree": 4, "disagree": 0}, "on_each_pair's_order": {"agree": 6, "disagree": 0}, "mean_difference": 0.0075, "mean_absolute_difference_as_percent_of_the_mean_size": 15.2, "mean_absolute_difference_in_changes_between_members_as_percent_of_their_mean_size": 11.6}, "r²SCAN against HSE06": {"on_each_member's_sign": {"agree": 4, "disagree": 0}, "on_each_pair's_order": {"agree": 6, "disagree": 0}, "mean_difference": 0.005, "mean_absolute_difference_as_percent_of_the_mean_size": 13.0, "mean_absolute_difference_in_changes_between_members_as_percent_of_their_mean_size": 10.7}, "PBEsol against HSE06": {"on_each_member's_sign": {"agree": 4, "disagree": 0}, "on_each_pair's_order": {"agree": 6, "disagree": 0}, "mean_difference": 0.0075, "mean_absolute_difference_as_percent_of_the_mean_size": 19.6, "mean_absolute_difference_in_changes_between_members_as_percent_of_their_mean_size": 17.0}}}]}